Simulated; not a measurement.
{"formula": "BaNiSi", "space_group": "P2_13", "property": "optical response and colour of a metal", "method": {"name": "r²SCAN", "program": "dft", "known_error": "In our tests on 21 metals, its reflectance near 633 nm missed the measured one by 4 percentage points in the median, but by 19 to 28 in copper, TiN and AuAl₂, and in an earlier test by 38 in VN."}, "notes": ["The spectrum is that of independent particles, without local fields or spin–orbit coupling. The free electrons' damping isn't calculated, but taken as 0.1 eV. The transitions between bands are smeared by 0.1 eV, and their lifetimes, which would smooth peaks and dips, are left out.", "A reflectance is a flat surface's at normal incidence, and the colour is that of its mirror reflection in daylight. They and ε are means over polarisations. The film is free-standing and has that mean ε, and the sunlight is AM1.5G. The sphere is far smaller than the wavelength, and a value for a range is a mean over photon energy. The dip is the lowest clear local minimum from 390 to 750 nm, and its place is only rough.", "The lowest plasmon is taken as the first energy at which ε₁ rises through zero with an ε₂ under 2, or under 5 if that zero is sharp. The strongest peak of energy loss can lie far higher. Over 8 eV ε₁ often grazes zero, so the plasmon can be many eV wide, and another zero could have counted. Its energy hasn't been tested against measurement."], "values": {"unscreened_plasma_energy_of_free_electrons_eV": 2.16, "lowest_plasmon_eV": 11.66, "interband_onset_eV": null, "reflectance_percent": {"450 nm": 50, "550 nm": 56, "633 nm": 53, "650 nm": 52}, "permittivity_at_633_nm": {"ε1": 6.4, "ε2": 24}, "dip_in_reflectance": {"wavelength_nm": 400, "reflectance_percent": 35}, "interband_ε2": {"0.5 eV": 20, "0.75 eV": 24, "1 eV": 25, "1.25 eV": 25, "1.5 eV": 15, "2 eV": 25, "3 eV": 7.3, "5 eV": 5.4}, "colour_CIELAB": {"L*": 79, "a*": -2, "b*": 5, "C*": 5}, "sunlight_absorbed_by_an_opaque_piece_percent": 49, "daylight_through_a_10_nm_film_percent": 23, "absorption_of_a_small_sphere_in_water_um2_per_um3": {"400 to 700 nm": 20, "700 to 1350 nm": 5.2}, "mean_interband_ε2_from_800_to_2500_nm": 23}, "structure": {"cell": {"a": 6.468}, "sites": [["Ba", "4a", 0.1046, 0.1046, 0.1046], ["Ni", "4a", 0.8488, 0.8488, 0.8488], ["Si", "4a", 0.3991, 0.3991, 0.3991]], "relaxed_in": "r²SCAN", "starting_structure": "a calculated one from the Alexandria database"}, "ground_state": {"method": "r²SCAN", "program": "dft", "energy_above_hull_meV_per_atom": 25, "magnetic_order": "none"}, "notes_on_the_results": {"notes": ["The mean ε₁ first rises through zero at 0.38 eV, but with an ε₂ of 29 that is too damped to count as a plasmon. The lowest zero that is sharp, or has little loss, is the plasmon at 11.66 eV.", "Up to 8 eV, the mean ε₂ of the transitions between bands has local peaks of 27 at 1.1 eV, 25 at 2.0 eV and 9.3 at 4.0 eV. It is already over 1 at 0.3 eV, the lowest energy that is looked at, so no onset is given. A clear window, in which it stays under 1 just above the plasmon, is looked for only where the plasmon lies under 5 eV.", "Between 0.5 and 5 eV, a small sphere of it in water absorbs with its most prominent peak at 3.00 eV, where its cross-section for each volume is 39 μm² per μm³ and ε is −0.97 + 7.3i. By 5 eV that cross-section has risen further, to 86. The sphere's plasmon needs ε₁ near −3.5 and a small ε₂.", "The remaining notes are on the crystal's structure and ground state.", "The crystal lies 25 meV per atom above another structure of this formula, one from our own calculations in space group C2/m."]}, "run_times": {"this_property": ["r²SCAN single point with independent-particle optics (12 atoms, 250 k-points, 182 bands, k·p interpolation between the k-points): 1.9 min on 4 vCPUs (Intel Xeon)."]}}